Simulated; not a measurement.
{"formula": "CdTe", "space_group": "F-43m", "property": "point defect", "of": {"defect": "Cr on Cd's site"}, "method": {"name": "r²SCAN+rVV10 supercell at one k-point, searched from several starting structures in PBEsol, corrected for its size, and set against HSE06's band edges, with the energies of the states that are stable or nearly so from a larger supercell of 128 atoms", "program": "VASP 6.6.1, with our DFT code for the band edges and the permittivity, and pydefect 0.10.1 for the correction", "known_error": "Twenty-nine levels of Ti to Cu, nearly all in tetrahedral semiconductors, were 0.2 eV from measured ones on average, but both in gaps of over 3.5 eV were 0.8 too high; formation energies were 0.5 eV off for Schottky and Frenkel pairs, nearly all in halides, and a like calculation of neutral oxygen vacancies was 0.8 eV off; those tests had no larger supercell."}, "notes": ["Charges from +4 to −2 were calculated, in a supercell of 54 atoms whose images lie 13.8 Å apart. There, at one mean-value k-point, away from Γ, VASP relaxed 37 defect structures with PBEsol, and then, with r²SCAN+rVV10, the best at each charge that the defect held. A relaxation stops, often at its first step in the second functional, once it is predicted to gain under 4 meV more in the first or 8 meV in the second, and that gain is counted. One that runs out of steps may have up to 50 meV left. The size correction (after Kumagai and Oba) uses a static permittivity of 10.5.", "Where Cr has a partly filled d or f shell, its levels are less sure, since r²SCAN misplaces such a shell.", "The remaining notes are on the crystal's structure and ground state.", "Without spin–orbit coupling, a narrow gap in r²SCAN+rVV10 of a compound of Sb, Te, Hg or Tl can be too wide as well as too narrow.", "With spin–orbit coupling a gap in r²SCAN+rVV10 is usually too narrow, so it needn't be nearer the real one than the gap without."], "caution": "Some of these results are doubtful; see the notes after them.", "values": {"host_band_gap_eV": 1.57, "stable_charges": [1, 0, -1], "transition_levels": [{"charges": "+1/0", "above_valence_band_eV": 0.39, "below_conduction_band_eV": 1.18}, {"charges": "0/-1", "above_valence_band_eV": 1.26, "below_conduction_band_eV": 0.32}], "formation_energy_with_fermi_level_at_valence_band_top_eV": {"+2": 0.92, "+1": 0.49, "0": 0.88, "-1": 2.14}, "formation_energy_with_fermi_level_in_mid_gap_eV": 0.88, "growth_for_these_energies": {"favours_the_defect": "most", "chemical_potentials_from_elements_at_0_K_eV": {"Cr": 0.0, "Cd": -0.23}, "in_equilibrium_with": ["elemental Cr", "solid Cr₃Te₄ from the Materials Project"]}, "unpaired_electrons": {"+1": 3, "0": 4, "-1": 5}, "capture_of_a_carrier": {"charge_before": 1, "captures": "electron", "zero_phonon_line_eV": 1.18, "relaxation_energy_eV": 0.18, "mean_phonon_energy_meV": 15, "huang_rhys_factor": 12.4, "classical_barrier_to_nonradiative_capture_eV": 1.38, "emission_peak_if_radiative_eV": 1.0, "emission_width_at_300_K_eV": 0.23}}, "measured": ["Measured on CdTe (F-43m): defect level above the valence band 1.3 eV (for Cr, single acceptor (0/-))."], "structure": {"cell": {"a": 6.52}, "sites": [["Cd", "4a", 0, 0, 0], ["Te", "4c", 0.25, 0.25, 0.25]], "relaxed_in": "r²SCAN+rVV10", "starting_structure": "a measured one from the Crystallography Open Database"}, "ground_state": {"method": "r²SCAN+rVV10", "program": "our DFT code", "energy_above_hull_meV_per_atom": 0, "magnetic_order": "none"}, "notes_on_the_results": {"notes": ["Aligned by the mean electrostatic potential, HSE06's valence-band top lies 0.22 eV below r²SCAN+rVV10's, and its conduction-band bottom 0.19 eV above r²SCAN+rVV10's, whose gap is 1.17 eV with the supercell's settings. These values leave out spin–orbit coupling, which narrows the ground state's gap by 0.26 eV. Unless it is said below, a deep level stays put while those edges move, so its depth changes by that edge's shift.", "With r²SCAN+rVV10, VASP also relaxed the states that are stable or nearly so in a larger supercell, of 128 atoms whose images lie 18.4 Å apart, and corrected them likewise. That changed their energies by +0.03 eV at +1, +0.04 eV at 0 and −0.02 eV at −1. The results include those changes, while the structures, the relaxation that follows a capture and any other state's energy are the first cell's. Counting from the valence-band top, the first cell alone gave (+1/0) at 0.38 eV; (0/−1) at 1.31 eV.", "At a charge of +1, with three unpaired electrons and 84% of the atoms' spin on one Cr, it has 4 Te at 2.69 Å, where Cd had 4 Te at 2.82 Å. At a charge of 0, with four unpaired electrons and 92% of the atoms' spin on one Cr, it has 4 Te at 2.72 to 2.74 Å, where Cd had 4 Te at 2.82 Å. At a charge of −1, with five unpaired electrons and 93% of the atoms' spin on one Cr, it has 4 Te at 2.72 Å, where Cd had 4 Te at 2.82 Å.", "At a charge of +1 the defect can capture an electron from the conduction-band bottom, which frees 1.18 eV. The atoms then move, by 3.9 amu^½ Å in mass-weighted distance, and give 0.18 eV to phonons, so the emission peaks at 1.00 eV. Of that relaxation, 0.05 eV is the correction for the cell's size, mostly for the ions' polarisation beyond it. The motion and its forces are only those within the cell. By the forces that set off that motion, the phonons' mean energy is 15 meV, and so the Huang–Rhys factor is 12. That makes the band 0.12 eV wide at half its height in the cold, and 0.23 eV at 300 K. The two states' parabolas cross 1.4 eV up, which is the classical barrier to capture without light. Any error in HSE06's gap passes into these energies. Stiff modes rule the phonons' mean energy, so the Huang–Rhys factor is a lower bound. This isn't the light of a transition within Cr's own d or f shells, which wasn't calculated. In our tests in GaN, this method's emission peaks were 0.15 to 0.9 eV too low.", "With the Fermi level at the valence-band top, the formation energy is 3.38 eV at a charge of +4 and 7.39 eV at −2. By these runs those charges are never stable, and in a larger cell the defect may not keep them.", "At a charge of +2, where it isn't stable, the last carriers may be the band's own, which only so small a cell holds near the defect. Places off the site weren't searched at a charge of +4, and so small an ion may lie lower at one. Only the nearest neighbours are listed, so longer bonds may be left out."]}, "run_times": {"this_property": ["Our DFT code, r²SCAN single point, 2 runs (2 atoms): 2 s (5×5×5 k-mesh) and 3 s (8×8×8 k-mesh) on 4 vCPUs (Intel Xeon 6975P-C).", "Our DFT code, r²SCAN single point with band energies, 3 runs (2 atoms): from 3 s (7×7×7 k-mesh, bands at 4 k-points) to 5 s (5×5×5 k-mesh, bands at 2 k-points) on 4 vCPUs, summing to 12 s.", "Our DFT code, HSE06 single point (2 atoms, 6×6×6 k-mesh): 4 s on 16 vCPUs (AMD EPYC).", "Our DFT code, r²SCAN DFPT Γ-point phonons, permittivity and Born charges with their ground state (2 atoms, 7×7×7 k-mesh, 10×10×10 k-mesh for the density and further k-points of its own for the field's response): 36 s on 4 vCPUs (AMD EPYC).", "pydefect, finite-size charge corrections, 38 runs: 2 to 3 s each on 4 vCPUs, summing to 78 s.", "Its runs, timed or not, include those on the perfect crystal, and any on an element, but not those behind its hull of competing phases."]}}